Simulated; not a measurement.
{"formula": "Y8GeSi3Se4", "space_group": "R-3m", "property": "orbital make-up of the electronic states", "method": {"name": "r²SCAN, with Löwdin's projections of the states", "program": "our DFT code", "known_error": "In our tests on 61 crystals, our DFT code and VASP agreed within 0.05 eV on a centre and 1 point on a share nine times in ten, but another choice of orbitals often changes a share by 10 to 60% of itself, and typically moves a centre by 0.1 eV, or by 0.3 for an early metal's d and 0.7 for a metal's p."}, "notes": ["Our DFT code projects the states on free atoms' orbitals, made orthogonal by Löwdin's method, and our own script averages over energy, so counts and shares are approximate.", "A shell's centre is the mean energy of the middle 80% of its filled states, over all its element's atoms, and its marks are the means around their 10% and 90% points. Its count includes its share of the bonds, so a formally empty shell has one too.", "Energies are from the Fermi level, and states are counted down to −17 eV. A shell may have gaps between its marks, so its centre is a mean and needn't be a level. Weight in a distant band can pull a mark far out, and the centre too.", "Densities of states are of both spins, and are converged to about 5%, except beside narrow peaks and in dips. Those at the Fermi level are averaged over about 0.1 eV, so beside a steep edge they take in its tail.", "The rest of the states lies in shells that aren't named, such as most elements' outer s, or in no orbital, as between the atoms. Most metals' empty p shells aren't projected on, so their neighbours' counts and shares take in part of that weight.", "The d shell of Y is wide enough to take in part of the neighbours' states, so its weight in the filled states and at the Fermi level can be too high.", "These states are calculated without spin–orbit coupling, which would split Se 4p."], "values": {"filled_shells": {"Y 4d": {"electrons_per_atom": 2.0, "centre_eV": -2.51, "lower_mark_eV": null, "upper_mark_eV": -0.5}, "Ge 4s": {"electrons_per_atom": 1.4, "centre_eV": -7.82, "lower_mark_eV": -8.0, "upper_mark_eV": -6.5}, "Ge 4p": {"electrons_per_atom": 3.3, "centre_eV": -1.31, "lower_mark_eV": -2.7, "upper_mark_eV": -0.5}, "Si 3p": {"electrons_per_atom": 3.3, "centre_eV": -1.32, "lower_mark_eV": -2.6, "upper_mark_eV": -0.5}, "Se 4p": {"electrons_per_atom": 4.7, "centre_eV": -3.95, "lower_mark_eV": -4.8, "upper_mark_eV": -2.8}}, "states_at_the_fermi_level_per_eV_per_atom": 0.14, "mean_states_per_eV_per_atom_in_ranges_from_the_fermi_level": {"−1.5 to 0 eV": 0.69, "−0.3 to 0 eV": 0.2, "0 to 0.3 eV": 0.12, "0 to 1.5 eV": 0.24}, "shares_at_the_fermi_level_percent": {"Y 4d": 56, "Si 3p": 26, "Ge 4p": 9, "Se 4p": 8, "the rest": 2}, "states_at_the_fermi_level_per_eV_per_atom_of_its_element": {"Y 4d": 0.15, "Ge 4s": 0.0, "Ge 4p": 0.2, "Si 3p": 0.19, "Se 4p": 0.042}}, "structure": {"cell": {"a": 8.237, "c": 20.402}, "sites": [["Y", "6c", 0, 0, 0.2551], ["Y", "18h", 0.1664, 0.8336, 0.5884], ["Ge", "3a", 0, 0, 0], ["Si", "9e", 0.5, 0, 0], ["Se", "3b", 0, 0, 0.5], ["Se", "9d", 0.5, 0, 0.5]], "relaxed_in": "r²SCAN", "starting_structure": "a calculated one from the Alexandria database"}, "ground_state": {"method": "r²SCAN", "program": "our DFT code", "energy_above_hull_meV_per_atom": 25, "magnetic_order": "none"}, "notes_on_the_results": {"notes": ["Part of Y 4d lies far down, among the s bands, which pull its lower mark down to −7.7 eV, so that isn't given as a value.", "Within 1.5 eV of the Fermi level the density of states, per eV and atom and averaged over about 0.1 eV, is highest (1.06) at −1.30 eV. It stays above half of that from −1.73 to −0.38 eV, which reaches beyond those 1.5 eV. Within 1.5 eV of the Fermi level it is lowest (0.10) at +0.05 eV."]}, "run_times": {"this_property": ["Our DFT code, r²SCAN single point with density of states (16 atoms, 6×6×6 k-mesh, 10×10×10 k-mesh for the density of states): 41 s on 16 vCPUs (AMD EPYC)."]}}